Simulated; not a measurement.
{"formula": "YTa3N6", "space_group": "P2_1/m", "property": "point defect", "of": {"defect": "N vacancy", "site": ["N", "2e", 0.4719, 0.25, 0.0956]}, "method": {"name": "DD-RSH-CAM supercell at one k-point, with the atoms held where r²SCAN left them after a search in PBEsol, and corrected for its size", "program": "VASP 6.6.1, with our DFT code for the band gap and the permittivities, and pydefect 0.10.1 for the correction", "known_error": "Seven anion vacancies' levels were 0.2 eV from measured ones on average."}, "notes": ["A shallow level's depth isn't the hybrid's own, since the model takes its mass and permittivity from the study in r²SCAN."], "caution": "Some of these results are doubtful; see the notes after them.", "structure": {"cell": {"a": 8.531, "b": 3.151, "c": 8.862, "beta": 107.64}, "sites": [["Y", "2e", 0.0761, 0.25, 0.1959], ["Ta", "2e", 0.1641, 0.25, 0.5853], ["Ta", "2e", 0.4849, 0.25, 0.3273], ["Ta", "2e", 0.6807, 0.25, 0.0098], ["N", "2e", 0.1389, 0.25, 0.9496], ["N", "2e", 0.3866, 0.25, 0.5332], ["N", "2e", 0.4719, 0.25, 0.0956], ["N", "2e", 0.6928, 0.25, 0.767], ["N", "2e", 0.7542, 0.25, 0.2732], ["N", "2e", 0.9259, 0.25, 0.5918]], "relaxed_in": "r²SCAN", "starting_structure": "a calculated one from the Alexandria database"}, "values": {"host_band_gap_eV": 1.22, "stable_charges": [3, 2, 1, 0], "further_charges_may_be_stable": true, "transition_levels": [{"charges": "+3/+2", "above_valence_band_eV": 1.22, "below_conduction_band_eV": 0.0, "kind": "shallow donor"}, {"charges": "+2/+1", "above_valence_band_eV": 1.22, "below_conduction_band_eV": 0.0, "kind": "shallow donor"}, {"charges": "+1/0", "above_valence_band_eV": 1.22, "below_conduction_band_eV": 0.0, "kind": "shallow donor"}]}, "ground_state": {"method": "r²SCAN", "program": "our DFT code", "energy_above_hull_meV_per_atom": 58, "magnetic_order": "none"}, "notes_on_the_results": {"notes": ["Charges from +3 to +1 were calculated, in a supercell of 80 atoms whose images lie 10.3 Å apart. There, at one mean-value k-point, away from Γ, VASP relaxed seven defect structures with PBEsol, and then, with r²SCAN, the best at each charge that the defect held. A relaxation stops, often at its first step in the second functional, once it is predicted to gain under 4 meV more in the first or 8 meV in the second, and that gain is counted. One that runs out of steps may have up to 50 meV left. The size correction (after Kumagai and Oba) uses a static permittivity taken as 55 to over 200 by axis. In our DFT code's perturbation theory with r²SCAN a polar vibration is too near zero in frequency to fix the permittivity, and that vibration is taken as real and very soft. Of three sites it is on the one that is lowest at a charge of +3, by 1.30 and 1.80 eV in PBEsol. Its other charges were started only there, and on another site its levels may differ. Of the six sites that N has, only three were calculated.", "VASP then ran DD-RSH-CAM on two of the defect's structures and on the perfect cell, with the atoms held. Those are the states that were stable in r²SCAN or might become so, and the hybrid hasn't tested any other charge. The valence-band top is the perfect cell's highest level, moved by r²SCAN's step from its k-point to the true top, and the gap of 1.2 eV is DD-RSH-CAM's by our DFT code. These values leave out spin–orbit coupling, which narrows the ground state's gap by 0.02 eV. DD-RSH-CAM's share of exact exchange falls from 100% at short range to 9% at long range, which is the inverse of the crystal's electronic permittivity, and is half way between at 0.3 Å. Where a band edge is made of d levels whose shell isn't full, DD-RSH-CAM's gap can be far too wide: by 1 to 3 eV in the monoxides from MnO to NiO (Liu et al., 2020, J. Phys.: Condens. Matter 32, 015502). In our tests it is 0.7 eV too wide in TiO₂, whose shell is empty, and in LiCoO₂, whose cobalt has no moment, it is 6.5 eV where HSE06 gives 4.2.", "As the Fermi level rises through the gap, the defect's charge goes from +3 to +2, then +1, then 0. (+3/+2) is shallow: no deeper state of its electron was found, and a hydrogen-like model with a calculated band mass of 0.71 free-electron masses binds it by under 0.01 eV. (+2/+1) is shallow: no deeper state of its electron was found, and a hydrogen-like model with a calculated band mass of 0.71 free-electron masses binds it by under 0.01 eV. (+1/0) is shallow: no supercell had that charge, and a hydrogen-like model with a calculated band mass of 0.71 free-electron masses binds it by under 0.01 eV. No negative state was found to be stable in the gap.", "Counting from the valence-band top, the study from r²SCAN's energies, in HSE06's gap of 1.3 eV, has (+3/+2) shallow, under 0.01 eV from the conduction-band bottom by a hydrogen-like model; (+2/+1) shallow, under 0.01 eV from the conduction-band bottom by a hydrogen-like model; (+1/0) shallow, under 0.01 eV from the conduction-band bottom by a hydrogen-like model.", "At a charge of +3, its 4 nearest Ta (at first 2.02 to 2.14 Å away) move about 0.2 Å outwards, and its 3 nearest N (at first 2.46 Å away) move about 0.3 Å inwards.", "In DD-RSH-CAM some of the charge is in a band at a charge of +2, so that state is left out.", "No run was made at a charge of 0, so a deeper state there isn't ruled out. No run was made at a negative charge, since the search stops where PBEsol shows no level of the defect's own for more electrons, so such a state isn't ruled out.", "These further numbers aren't settled. A state at a charge of +2 isn't counted, since some of the charge is in a band. If it is counted, then by DD-RSH-CAM's own states, at +3 and +2, (+3/+2) lies 0.33 eV inside the conduction band. The energy of so spread an electron depends on the cell. At its one k-point, the perfect crystal's lowest empty level lies 0.55 eV above the conduction-band bottom, and the electron gains up to 0.17 eV by exchange with itself.", "The remaining notes are on the crystal's structure and ground state.", "At its size, the gap in r²SCAN is typically 20 to 40% too narrow, by our tests, and can be under half the real one."]}, "run_times": {"this_property": ["Our DFT code, r²SCAN DFPT permittivity and Born charges with their ground state (20 atoms, 90 k-points, further k-points of its own for the field's response): 9.3 min on 4 vCPUs (Intel Xeon Platinum 8375C).", "Our DFT code, RPA@r²SCAN dielectric matrix at one q-point with its ground state (20 atoms, 3 k-points, 947 empty bands, 150 eV screening cutoff): 17 s on 16 vCPUs (AMD EPYC).", "Our DFT code, DD-RSH-CAM single point, 2 runs (20 atoms, 70 k-points): 1.7 to 1.8 min each on 16 vCPUs (AMD EPYC).", "Our DFT code, DD-RSH-CAM's screened stand-in single point with band energies (20 atoms, 70 k-points, bands at 1 k-point): 4.2 min on 16 vCPUs (Intel Xeon).", "Our DFT code, HSE06 single point with band energies (20 atoms, 70 k-points, bands at 1 k-point): 2.0 min on 16 vCPUs (AMD EPYC).", "Our DFT code, HSE06 single point (20 atoms, 70 k-points): 1.9 min on 16 vCPUs (AMD EPYC).", "Our DFT code, r²SCAN single point with band energies (20 atoms, 108 k-points, bands at 4 k-points): 17 s on 4 vCPUs (AMD EPYC).", "Our DFT code, r²SCAN DFPT Γ-point phonons, permittivity and Born charges with their ground state (20 atoms, 90 k-points, further k-points of its own for the field's response): 2.9 min on 16 vCPUs (AMD EPYC).", "Our DFT code, r²SCAN DFPT Γ-point phonons with their ground state (20 atoms, 384 k-points): 2.7 min on 16 vCPUs (AMD EPYC).", "pydefect, finite-size charge corrections, 10 runs: 2 to 3 s each on 4 vCPUs, summing to 27 s.", "Its runs, timed or not, include those on the perfect crystal, and the semilocal search for the defect's structures."]}}